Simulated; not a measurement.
{"formula": "In3TaO7", "space_group": "P-1", "property": "relaxed structure and formation energy", "method": {"name": "r²SCAN", "program": "dft", "known_error": "On oxides and halides in our tests, it missed measured formation enthalpies by 0.07 eV per atom and volumes by 1% on average. Its competing phases and elements may have used any of our builds. Put on one zero, their energies agreed within 0.13 meV per atom in nine of ten, but about one magnetic run in fifty ended in another state."}, "notes": ["The values with spin–orbit coupling rest on a further run, with no atom moved. All the others leave it out.", "The hull is built from a list of measured and predicted phases of these elements, in the same method. Most of those were relaxed by a learned potential and then loosely by DFT, which in a few left the potential's cell as it was.", "In our tests the cohesive energies of 22 transition metals missed by 0.4 eV per atom on average, and a compound carries its elements' errors in proportion.", "A label such as In1 counts that element's sites, in the structure's order.", "The formation energy is relative to tetragonal In, bcc Ta and O₂ molecules.", "The relaxed crystal is itself among the listed phases, one from the Materials Project.", "The gap of an oxide of Zn, Cd, In or tetravalent Sn in r²SCAN is often half the real one."], "caution": "Some of these results are doubtful; see the notes after them.", "structure": {"cell": {"a": 6.223, "b": 6.208, "c": 7.402, "alpha": 89.04, "beta": 73.77, "gamma": 81.52}, "sites": [["In", "2i", 0.0059, 0.536, 0.2541], ["In", "2i", 0.4524, 0.2628, 0.8995], ["In", "2i", 0.468, 0.2737, 0.3813], ["Ta", "1a", 0, 0, 0], ["Ta", "1b", 0, 0, 0.5], ["O", "2i", 0.0533, 0.9033, 0.2358], ["O", "2i", 0.0576, 0.2922, 0.0301], ["O", "2i", 0.0913, 0.2907, 0.4412], ["O", "2i", 0.3195, 0.901, 0.4732], ["O", "2i", 0.3409, 0.4368, 0.6693], ["O", "2i", 0.3558, 0.4787, 0.1609], ["O", "2i", 0.3571, 0.933, 0.8883]], "relaxed_in": "r²SCAN", "before_relaxation": {"source": "a calculated one from the Alexandria database", "space_group": "P-1", "cell": {"a": 6.291, "b": 6.298, "c": 7.5, "alpha": 88.67, "beta": 74.16, "gamma": 81.38}, "sites": [["In", "2i", 0.0047, 0.5351, 0.2532], ["In", "2i", 0.4514, 0.262, 0.9035], ["In", "2i", 0.4684, 0.2766, 0.3804], ["Ta", "1a", 0, 0, 0], ["Ta", "1b", 0, 0, 0.5], ["O", "2i", 0.0511, 0.9063, 0.2368], ["O", "2i", 0.056, 0.2913, 0.0296], ["O", "2i", 0.0941, 0.2895, 0.4404], ["O", "2i", 0.3157, 0.8979, 0.4785], ["O", "2i", 0.342, 0.4341, 0.6705], ["O", "2i", 0.3544, 0.4803, 0.1601], ["O", "2i", 0.3574, 0.9318, 0.8907]]}}, "values": {"formation_energy_eV_per_atom": -2.178, "energy_above_hull_meV_per_atom": 99, "cohesive_energy_eV_per_atom": 5.36, "band_gap_eV": 2.16, "gap_is_direct": true, "least_direct_gap_eV": 2.16, "density_g_per_cm3": 7.8, "volume_Å3_per_atom": 12.34, "magnetic_order": "none", "formation_energy_with_spin_orbit_eV_per_atom": -2.175, "band_gap_with_spin_orbit_eV": 2.15, "least_direct_gap_with_spin_orbit_eV": 2.15, "dimensions_of_bonding": 3, "is_polar": false, "nearest_neighbours_Å": {"Ta–O": 1.93, "In–O": 2.05}, "neighbours": {"In1": "7 O at 2.05 to 2.45 Å", "In2": "7 O (6 at 2.11 to 2.43 and 1 at 2.85 Å) [1 more O at 2.98 Å]", "In3": "7 O (6 at 2.10 to 2.30 and 1 at 2.63 Å)", "Ta1": "6 O (2 at 1.93, 2 at 1.94 and 2 at 2.12 Å) [TaO₆ octahedron, uneven bonds, angles 84 to 96°]", "Ta2": "6 O (2 at 1.95 and 4 at 1.98 Å) [TaO₆ octahedron, angles 84 to 96°]", "O1": "2 Ta at 1.94 and 1.98 Å (142° apart) and 1 In at 2.34 Å", "O2, O3 and O7": "1 Ta at 1.93 to 2.12 Å and 3 In at 2.15 to 2.45 Å", "O4": "1 Ta at 1.95 Å and 3 In (1 at 2.10, 1 at 2.63 and 1 at 2.85 Å)", "O5": "4 In at 2.05 to 2.27 Å", "O6": "4 In at 2.07 to 2.26 Å"}, "shortest_distances_of_other_pairs_Å": {"In–Ta": 3.36, "In–In": 3.42, "Ta–Ta": 3.7}, "lowest_mixture_of_other_formulas": [{"formula": "InTaO4", "space_group": "P2/c", "share_of_atoms": 0.545, "formation_energy_eV_per_atom": -2.632, "structure_is_from": "the Materials Project"}, {"formula": "In2O3", "space_group": "Ia-3", "share_of_atoms": 0.455, "formation_energy_eV_per_atom": -1.851, "structure_is_from": "the Materials Project"}], "energy_above_that_mixture_meV_per_atom": 99}, "notes_on_the_results": {"notes": ["A learned potential took the relaxation's first steps, and DFT finished it. Its relaxation looked for no distortion of lower symmetry, except any that an order of spins or orbitals brings. A separate calculation of its harmonic phonons, in the same method, gave an imaginary mode. That may mean that the crystal would distort at 0 K. These values are for the structure as given.", "Through its 7 O, In1 shares edges with 6 In and 2 Ta, and corners with 2 In and 2 Ta. Through their 7 O, In2 and In3 each share edges with 8 In and 1 Ta, and corners with 1 In and 2 Ta. Through its 6 O, each Ta shares edges with 4 In, and corners with 6 In and 2 Ta (Ta–O–Ta 142°).", "Learned potentials relaxed some other structures of this formula and put them higher, and DFT didn't calculate them, so one may still be lower. The nearest are in space groups C222_1 and Pnma, and are estimated to lie about 15 and 20 meV per atom higher.", "No moments survive from a start with parallel spins.", "The band gap is direct, at Γ."]}, "run_times": {"relaxation_and_ground_state": ["The learned potential PET-MAD, first guess at the structure, which DFT may not use (22 atoms): 14 s on 4 vCPUs (Intel Xeon).", "r²SCAN single point, 3 runs (22 atoms): from 8 s (24 k-points) to 41 s (144 k-points) on 4 vCPUs, summing to 69 s.", "r²SCAN relaxation (22 atoms, 36 k-points, 6 steps): 30 s on 4 vCPUs (Intel Xeon 6975P-C).", "r²SCAN single point with band energies, 2 runs (22 atoms, 36 k-points): 7 s (bands at 22 k-points) and 14 s (bands at 179 k-points) on 16 vCPUs (AMD EPYC).", "r²SCAN+SOC single point with band energies (22 atoms, 24 k-points, bands at 13 k-points): 15 s on 16 vCPUs (AMD EPYC).", "Together these used 17 vCPU-minutes."]}}